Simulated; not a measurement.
{"formula": "CdSe", "space_group": "P6_3mc", "property": "the gap and the moments in a hybrid functional", "method": {"name": "a hybrid functional, starting from the crystal as relaxed in r²SCAN+rVV10", "program": "dft", "settings": {"hybrid": "PBE0"}, "run_in": "PBE0", "as_run": ["The DFT code calculated the crystal as relaxed in r²SCAN+rVV10, with no atom moved, in PBE0, which has 25% exact exchange at every range, with the rest of exchange and correlation from PBE."], "in_general": "Bands and any moments are made self-consistent in the hybrid from the ground state's magnetic order, with atoms held and without spin–orbit coupling. The less a crystal screens, the more exact exchange it needs. In our tests against 125 nonmagnetic solids' measured gaps, HSE06 was mostly nearer where PBE0 gave under 5 eV, which averaged 0.5 too wide. PBE0 was nearer above. Beyond 6.5 eV both fell short. The DFT code gives the levels and the moments, and our own scripts find the band edges among them."}, "notes": ["The DFT code calculated the crystal as relaxed in r²SCAN+rVV10, with no atom moved, in PBE0, which has 25% exact exchange at every range, with the rest of exchange and correlation from PBE."], "values": {"band_gap_by_PBE0_in_eV": 2.18}, "structure": {"cell": {"a": 4.317, "c": 7.041}, "sites": [["Cd", "2b", "1/3", "2/3", 0], ["Se", "2b", "1/3", "2/3", 0.3759]], "relaxed_in": "r²SCAN+rVV10", "starting_structure": "a measured one from the Crystallography Open Database"}, "notes_on_the_results": {"notes": ["Band gap (PBE0): 2.18 eV, direct, at Γ. r²SCAN+rVV10's own gap is 1.09 eV, and direct."]}, "run_times": {"this_calculation": ["PBE0 single point (4 atoms, 196 k-points): 16 s on 16 vCPUs (Intel Xeon)."]}}